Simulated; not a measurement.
{"formula": "ZrNbW", "space_group": "Imma", "property": "plasma frequency and Fermi velocity", "method": {"name": "r²SCAN", "program": "The DFT code and BoltzTraP2 26.3.1", "known_error": "In our tests on 28 metals, its plasma frequencies missed the measured ones by 13% in the median and were mostly too high, most of all in the magnets Fe and FeSn, at 1.7 and 2.6 times the measured."}, "notes": ["BoltzTraP2 interpolated the bands from 1963 irreducible k-points. The sums over the Fermi surface are at 300 K, without spin–orbit coupling. The plasma frequency is Drude's, unscreened. All electrons are taken to have one mean free path λ, which isn't calculated. Correlations that make electrons heavier are left out."], "structure": {"cell": {"a": 5.411, "b": 5.527, "c": 7.735}, "sites": [["Zr", "4e", 0, 0.25, 0.6236], ["Nb", "4a", 0, 0, 0], ["W", "4c", 0.25, 0.25, 0.25]], "relaxed_in": "r²SCAN", "starting_structure": "a calculated one from the Alexandria database"}, "values": {"plasma_frequency_eV": 4.48, "rms_fermi_velocity_1e5_m_per_s": 3.79, "resistivity_times_mean_free_path_1e-16_ohm_m2": 10.4, "lowest_plasma_frequency_eV": 4.25, "highest_plasma_frequency_eV": 4.81, "resistivity_times_mean_free_path_along_best_axis_1e-16_ohm_m2": 9.44, "resistivity_times_mean_free_path_along_worst_axis_1e-16_ohm_m2": 11.5}, "ground_state": {"method": "r²SCAN", "program": "dft", "energy_above_hull_meV_per_atom": 37, "magnetic_order": "none"}, "notes_on_the_results": {"notes": ["The plasma frequency is 4.81 eV along a, 4.34 along b and 4.25 along c, with a root mean square of 4.48. On their own k-mesh, these sums have 1.03 states per eV and atom at the Fermi level.", "The resistivity times λ is 9.44 × 10⁻¹⁶ Ω m² along a, 10.6 along b and 11.5 along c, with a harmonic mean of 10.4."]}, "run_times": {"this_property": ["r²SCAN single point with band energies (6 atoms, 384 k-points, bands at 110 k-points): 17 s on 4 vCPUs (AMD EPYC).", "r²SCAN single point with band energies, 6 runs (6 atoms, 384 k-points): from 9 s (bands at 320 k-points) to 20 s (bands at 1,963 k-points) on 16 vCPUs (AMD EPYC), summing to 73 s.", "BoltzTraP2, band interpolation and Boltzmann transport, 4 runs (6 atoms, 8 bands): from 11 s (110 irreducible k-points) to 38 s (1,963 irreducible k-points) on 4 vCPUs (AMD EPYC), summing to 76 s.", "Together these used 26 vCPU-minutes."]}}